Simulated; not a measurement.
{"defect": "interstitial F", "stack": "orthorhombic Hf₀.₅Zr₀.₅O₂ between W(001) electrodes with 6.0 more O per nm²", "series": ["Interstitial F, in a stack of orthorhombic Hf₀.₅Zr₀.₅O₂ between W(001) electrodes with 6.0 more O per nm², by its depth", "Interstitials at interface 1, in a stack of orthorhombic Hf₀.₅Zr₀.₅O₂ between W(001) electrodes with 6.0 more O per nm², by the element", "Interstitial F at the interface, for orthorhombic Hf₀.₅Zr₀.₅O₂ between electrodes, by the electrode"], "model": "The clean cell has 274 atoms and an area of 133 Å², with sides of 11.4 and 11.7 Å. It repeats the electrode and the oxide with no vacuum, so it's a shorted capacitor with two interfaces, whose outer planes of metal are 18.6 Å apart. The electrode is 6 atomic planes of bcc W(001). It's strained by +3.0% and −1.2% in the plane, to fit the oxide, which has r²SCAN's lattice. The oxide has 8 O atoms beyond its formula for each interface. Its interior is polarised across the layers, from interface 2 towards interface 1, and its planes of Hf and Zr alternate. From interface 1 to 2, its planes of 10 cations have 18, 20, 20, 20, 20, 20 and 18 O atoms before, between and after them. The learned potential PET-MAD annealed its faces from 2200 K, with springs that kept the electrode whole and the layers from mixing. r²SCAN took the lowest of 3 such stacks, tried 14 local disturbances on it (none of the last round lowered it by over 0.06 eV), and relaxed its atoms and period. It is one model, and a real interface has many structures. ", "method": "Plane-wave PAW DFT, with waves that fade out about a cutoff of 510 eV and end at 561, a shifted 2×2×1 k-mesh and 0.2 eV of Gaussian smearing, extrapolated to none. The meta-GGA r²SCAN relaxed all the atoms. The screened hybrid HSE06, the meta-GGA LAK and the GGA PBEsol are single points on its structures. Each functional's last run had a search for lower electronic states, and a free spin unless a note says otherwise. A hybrid gives the oxide the widest gap of these, and is the least suited to the metal. The learned potential PET-MAD tried it in 14 voids of this region, and relaxed 28 more starts around the best. r²SCAN relaxed 4 of the resulting forms. Before r²SCAN's lowest form was chosen, another learned potential relaxed 64 distortions of the best so far, and r²SCAN relaxed 1 of the new forms that it gave. The lattice is the clean stack's. Every formation energy includes r²SCAN's step to a 4×4×1 mesh, which is −0.02 eV. The oxide's band edges are its bulk's in the same functional, lined up by the potential at its inner atoms. The cell is neutral, so any charge on the defect comes from the electrodes, whose Fermi level sets it. Every value is for this cell's 7.5 × 10¹³ defects per cm², with no correction to a lone defect. Inside the oxide that density favours smaller charges, lowers a positive defect's levels and raises a negative one's. No value has vibrations or temperature.", "known_errors": "Against 10 measured barriers for electrons, in stacks with stoichiometric interfaces, HSE06 was 1.34 eV off on average (42% of their size), mostly too low. That failed our check, as it did no better between like cases than predicting no change. Against 8 measured barriers for electrons, in stacks with oxidised interfaces, HSE06 was 0.80 eV off on average (25% of their size), mostly too low. That failed our check, as it did no better between like cases than predicting no change. A defect's shift of the barrier had the measured sign in 9 of 9 cases in HSE06, as a median over sites, though 7 of those medians were under 0.1 eV. No formation energy or size of a shift was checked. Where this model's barriers differ from a real gate's, a defect inside the oxide can take another charge there, and its energy differs by about its charge times that. In r²SCAN, doubling the cell's area (at one k-point) lowered the formation energies of charged defects inside the oxide by 0.07 to 0.21 eV in HfO₂ (four cases, averaging 3.5% of their mean size) and by 0.4 to 0.5 eV in SiO₂ (three, 23%). It moved two in amorphous Al₂O₃ by −0.1 and +0.7 eV, the second of which had rebuilt the small cell's glass, and two at an interface by up to 0.06 eV. A harder search, from other random starts, agreed within 0.02 eV in 22 of 23 sampled cases, and lowered one O vacancy in a glass by 1.4 eV (23%). Both used only PET-MAD. Further starts from another learned potential lowered 5 of 50 cases by over 0.1 eV, by a median of 0.4 eV (19%) and up to 4.8, and the method says whether this case had those. No search annealed, so a lower form can still be missed, above all in a glass.", "notes": ["In r²SCAN the bonding also changed over 5 Å from the defect (W10–O269), which is particular to this model, and the bands' shifts include that dipole.", "In LAK the spins of far atoms differ from the clean stack's, which adds noise to that energy."], "conventions": "A formation energy exchanges atoms with F₂ molecules. Edges and peaks count from the Fermi level, and the near atoms' places from the defect, with z rising through the oxide from interface 1 to 2. The barrier runs from the Fermi level to the oxide's conduction edge. The bands' shift fades towards a far electrode because the two are shorted. The barrier's shift follows that of the bands back to the nearer interface, and a positive one raises the electrode's effective work function. A peak is one in the density of Kohn–Sham states on the oxide's atoms near the defect, between −5 and +2.8 eV, and isn't a charge transition level. An orbital of both spins that lay wholly on those atoms would count as two states.", "formation_energy_eV": {"HSE06": -5.04, "LAK": -5.24, "r²SCAN": -5.26}, "electron_barrier_of_the_clean_interface_eV": {"HSE06": 1.6, "LAK": 1.27, "r²SCAN": 1.24, "PBEsol": 1.06}, "shift_of_that_barrier_eV": {"HSE06": 0.21, "LAK": 0.18, "r²SCAN": 0.17, "PBEsol": 0.13}, "agreement_of_the_functionals": {"formation_energy": "the same sign in all, with a spread of 0.34 eV, or 7% of its mean size", "shift_of_the_barrier": "the same sign in all, with a spread of 0.08 eV, or 46% of its mean size"}, "relaxed_structure": {"r²SCAN": {"bonds_angstrom": {"F275": {"Zr91": 2.09, "Zr92": 2.11}}, "new_bonds_between_host_atoms_angstrom": {"W10–O269": 2.29, "W69–O79": 2.31, "W72–O264": 2.28, "Zr90–O264": 2.27}, "broken_bonds_angstrom": {"W66–W68": 3.68, "W74–O86": 2.89, "Zr90–O109": 3.28, "Zr92–O264": 4.42}, "largest_move_of_a_host_atom_angstrom": {"within 5 Å": 2.28, "beyond": 0.55}, "near_atoms_angstrom": {"F275": [0.0, 0.0, 0.0], "Zr91": [-0.03, -1.96, 0.72], "Zr92": [-0.8, 1.91, 0.38], "O81": [1.1, 2.18, -0.56], "O111": [-0.33, -0.76, 2.44], "O82": [-2.29, 1.06, -0.79], "O265": [1.14, -2.19, -1.02], "O264": [-1.39, -2.3, -0.82], "O106": [1.92, -1.31, 1.6], "O112": [0.42, 1.91, 2.17], "W68": [-0.1, -1.69, -2.46], "O102": [-2.31, 1.05, 1.71], "O266": [2.99, 0.56, -0.95], "Hf123": [1.42, 0.31, 2.93], "W66": [1.82, 1.44, -2.4], "O101": [3.04, 1.17, 1.64], "O110": [-1.83, -2.72, 1.83]}}}, "other_minima_without_the_electronic_search": {"r²SCAN": [{"eV_higher": 0.8, "bonded_to": "two Zr and one W"}]}, "electrons": {"HSE06": {"oxide_edges_nearest_the_defect_in_the_clean_stack_eV": {"valence": -3.95, "conduction": 1.61}, "those_edges_as_the_layer_of_defects_shifts_them_eV": {"valence": -3.81, "conduction": 1.76}, "peaks_that_it_adds_in_that_gap": "none found", "bader_electrons_gained_by_the_electrode": -0.57, "bader_charges": {"F275": -0.81, "Zr91": 2.72, "Zr92": 2.74}, "their_changes_from_the_clean_stack": {"Zr91": 0.06, "Zr92": 0.01}, "spin_on_the_near_atoms_muB": 0.0, "shift_of_the_oxide's_bands_eV_by_distance_from_that_interface": {"4 Å": 0.14, "7 Å": 0.15, "10 Å": 0.12, "12 Å": 0.09, "15 Å": 0.06}}, "LAK": {"oxide_edges_nearest_the_defect_in_the_clean_stack_eV": {"valence": -3.29, "conduction": 1.29}, "those_edges_as_the_layer_of_defects_shifts_them_eV": {"valence": -3.17, "conduction": 1.4}, "peaks_that_it_adds_in_that_gap": "none found", "bader_electrons_gained_by_the_electrode": -0.57, "bader_charges": {"F275": -0.81, "Zr91": 2.71, "Zr92": 2.73}, "their_changes_from_the_clean_stack": {"Zr91": 0.06, "Zr92": 0.02}, "spin_on_the_near_atoms_muB": 0.0, "shift_of_the_oxide's_bands_eV_by_distance_from_that_interface": {"4 Å": 0.11, "7 Å": 0.12, "10 Å": 0.11, "12 Å": 0.08, "15 Å": 0.06}}, "r²SCAN": {"oxide_edges_nearest_the_defect_in_the_clean_stack_eV": {"valence": -3.19, "conduction": 1.26}, "those_edges_as_the_layer_of_defects_shifts_them_eV": {"valence": -3.08, "conduction": 1.37}, "peaks_that_it_adds_in_that_gap": "none found", "bader_electrons_gained_by_the_electrode": -0.55, "bader_charges": {"F275": -0.8, "Zr91": 2.68, "Zr92": 2.69}, "their_changes_from_the_clean_stack": {"Zr91": 0.06, "Zr92": 0.02}, "spin_on_the_near_atoms_muB": 0.0, "shift_of_the_oxide's_bands_eV_by_distance_from_that_interface": {"4 Å": 0.1, "7 Å": 0.11, "10 Å": 0.1, "12 Å": 0.08, "15 Å": 0.05}}, "PBEsol": {"oxide_edges_nearest_the_defect_in_the_clean_stack_eV": {"valence": -2.8, "conduction": 1.07}, "those_edges_as_the_layer_of_defects_shifts_them_eV": {"valence": -2.72, "conduction": 1.16}, "peaks_that_it_adds_in_that_gap": "none found", "bader_electrons_gained_by_the_electrode": -0.52, "bader_charges": {"F275": -0.77, "Zr91": 2.56, "Zr92": 2.58}, "their_changes_from_the_clean_stack": {"Zr91": 0.06, "Zr92": 0.02}, "spin_on_the_near_atoms_muB": 0.0, "shift_of_the_oxide's_bands_eV_by_distance_from_that_interface": {"4 Å": 0.08, "7 Å": 0.09, "10 Å": 0.09, "12 Å": 0.06, "15 Å": 0.04}}}, "run_times": ["survey of an interstitial's places with the learned potential PET-MAD (275 atoms): 135 s on 16 vCPUs (Intel Xeon).", "search of the defect's forms with the learned potential PET-MAD (275 atoms): 289 s on 16 vCPUs (Intel Xeon).", "relaxation with r²SCAN, 7 runs (274 to 275 atoms): 97 to 756 s each on 32 vCPUs (AMD EPYC, Intel Xeon).", "single point with r²SCAN, 4 runs (274 to 275 atoms): 347 to 1,330 s each on 32 vCPUs (AMD EPYC, Intel Xeon).", "relaxations with a learned potential, and not DFT (275 atoms): 15 s on one shared H100.", "single point with HSE06 (274 atoms): 322 s on one H200.", "single point with HSE06 (275 atoms): 274 s on one H100.", "single point with LAK, 2 runs (274 to 275 atoms): 3,885 to 4,591 s each on 32 vCPUs (AMD EPYC, Intel Xeon).", "single point with PBEsol, 2 runs (274 to 275 atoms): 509 to 3,881 s each on 32 vCPUs (AMD EPYC, Intel Xeon)."]}